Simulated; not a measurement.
{"formula": "C18H10N2O", "space_group": "P-1", "property": "refractive index and optical absorption", "method": {"name": "r²SCAN+rVV10 by independent particles, moved to HSE06's gap, without excitons, local fields, phonons or spin–orbit coupling", "program": "dft", "known_error": "In our tests on three crystals of molecules or rare-gas atoms the refractive index was 6 to 9% too high, partly because their relaxed cells are denser than the measured ones."}, "notes": ["Local fields, which are strong in a molecule or a molecular ion, would lower the index most along its bonds, and can halve the birefringence, though they hardly changed a carbonate's.", "The onsets rest on HSE06's gap, which is too narrow in such crystals, and leave out excitons, which lower a real edge and so take back much of that error, or reverse it. In our two tests, that gap lay 0.3 and 0.4 eV above the measured edge of absorption.", "Coordinates of k are in the reciprocal axes of the conventional cell."], "caution": "The crystal's structure or ground state is in some doubt; see the notes after the results.", "structure": {"cell": {"a": 7.199, "b": 9.308, "c": 9.857, "alpha": 76.83, "beta": 74.96, "gamma": 85.72}, "sites": [["C", "2i", 0.0558, 0.3682, 0.2382], ["C", "2i", 0.0703, 0.5407, 0.6824], ["C", "2i", 0.0878, 0.3899, 0.7471], ["C", "2i", 0.1038, 0.2194, 0.2872], ["C", "2i", 0.1649, 0.4292, 0.0981], ["C", "2i", 0.1842, 0.5879, 0.5359], ["C", "2i", 0.2011, 0.7345, 0.4555], ["C", "2i", 0.1985, 0.2922, 0.6752], ["C", "2i", 0.2133, 0.0916, 0.8853], ["C", "2i", 0.2338, 0.1381, 0.7367], ["C", "2i", 0.2593, 0.9475, 0.9435], ["C", "2i", 0.2887, 0.479, 0.4672], ["C", "2i", 0.2995, 0.0372, 0.648], ["C", "2i", 0.3122, 0.7677, 0.3159], ["C", "2i", 0.3265, 0.8479, 0.8549], ["C", "2i", 0.3454, 0.8935, 0.7074], ["C", "2i", 0.3981, 0.5116, 0.3256], ["C", "2i", 0.4085, 0.6561, 0.2498], ["H", "2i", 0.0102, 0.3491, 0.8574], ["H", "2i", 0.128, 0.8241, 0.502], ["H", "2i", 0.1662, 0.1688, 0.9552], ["H", "2i", 0.2426, 0.9134, 0.0586], ["H", "2i", 0.3244, 0.8823, 0.2599], ["H", "2i", 0.3117, 0.071, 0.5334], ["H", "2i", 0.3622, 0.7351, 0.9007], ["H", "2i", 0.3964, 0.8164, 0.6377], ["H", "2i", 0.4748, 0.4239, 0.2771], ["H", "2i", 0.4951, 0.6812, 0.1399], ["O", "2i", 0.2911, 0.3342, 0.5352], ["N", "2i", 0.1531, 0.0976, 0.3204], ["N", "2i", 0.2575, 0.4783, 0.9836]], "relaxed_in": "r²SCAN+rVV10", "starting_structure": "a measured one from the Crystallography Open Database"}, "values": {"refractive_index_at_long_wavelengths": 2.01, "electronic_permittivity": 4.06, "refractive_index_at_589_nm": 2.25, "refractive_index_at_589_nm_by_polarisation": {"at 24° from a": 1.57, "at 40° from c": 2.25, "at 30° from b": 2.77}, "birefringence_at_long_wavelengths": 0.776, "birefringence_at_589_nm": 1.194, "abbe_number": null, "onset_of_direct_absorption_at_1_per_μm_eV": 2.6, "onset_above_band_gap_eV": 0.06, "onset_of_direct_absorption_at_10_per_μm_eV": 2.71, "direct_absorption_at_589_nm_per_μm": 0, "efficiency_of_an_ideal_solar_cell_0.5_μm_thick_by_direct_absorption_percent": 9.8}, "ground_state": {"method": "r²SCAN+rVV10", "program": "dft", "energy_above_hull_meV_per_atom": 280, "magnetic_order": "none"}, "notes_on_the_results": {"notes": ["Every transition is moved up by 0.56 eV, which makes the least direct gap 2.55 eV, as in HSE06. That is also its band gap.", "The transition across r²SCAN+rVV10's least direct gap, at the zone-boundary point k = (0.5, 0.5, 0.5), is forbidden or nearly so: its Kane energy 2|p|²/m is under 0.01 eV. The first transition at that point whose mean Kane energy is 1 eV or more lies 0.22 eV higher.", "Some polarisation reaches 1 per μm at 2.59 eV, and at 2.82 eV all of them do, a spread of 0.24 eV. The first polarisation lies at 24° from b and the last at 29° from a, 76° apart.", "Up to 10 eV, the mean ε₂, smoothed by 0.1 eV, has 6 peaks, of which the lowest in energy and the most prominent are 6.7 at 2.9 eV, 3.4 at 3.6 eV, 3.7 at 5.0 eV and 4.3 at 6.0 eV.", "The mean index rises by 0.4640 from 656 to 486 nm, for an Abbe number of 2.7, which doesn't count, since the crystal absorbs at or near those wavelengths.", "Sunlight (AM1.5G) offers 5.7 mA/cm² above the band gap of 2.55 eV, of which a film 500 nm thick on a mirror, with no reflection at its front, absorbs 4.8. With only the radiative loss of a perfect absorber with that gap, a film's efficiency would be 9.8%.", "The remaining notes are on the crystal's structure and ground state.", "Its volume ends 7% smaller than in the measured structure from which it began. The calculation leaves out thermal and zero-point expansion.", "In our tests on crystals of molecules, so narrow a gap in r²SCAN+rVV10 was typically 25 to 40% narrower than HSE06's, which may itself be too narrow."]}, "run_times": {"this_property": ["HSE06 single point with band energies (62 atoms, 18 k-points, bands at 7 k-points): 75 s on 32 vCPUs (Intel Xeon).", "r²SCAN+rVV10 single point with independent-particle optics (62 atoms, 36 k-points, 248 bands, k·p interpolation between the k-points): 40 s on 16 vCPUs (Intel Xeon).", "r²SCAN+rVV10 single point with independent-particle optics (62 atoms, 36 k-points, 1 k-point for the optics, 81 empty bands): 64 s on 16 vCPUs (Intel Xeon).", "Together these used 68 vCPU-minutes."]}}